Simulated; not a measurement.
{"series": "Guests making the same hops into vacancies of amorphous Mo₂C, in which only the guest changes", "guest": "Mo", "host": "amorphous Mo₂C", "what": "One Mo atom on a site of Mo, hopping into a vacancy of that site's element beside it. A real glass needn't diffuse by vacancies, which can close up, above all when it's warm.", "method": "Plane-wave PAW DFT in our DFT code, in neutral cells at the host's own lattice, with a Gaussian smearing of 0.1 eV and no vibrational terms. r²SCAN relaxed the atoms to about 0.025 eV/Å, and ran climbing-image elastic bands to 0.06, at the one k-point (¼, ¼, ¼) and without the program's default test that a top has only one unstable direction. Its energies are single points with a search for lower electronic states, on a shifted 2×2×2 mesh, with a smooth cutoff centred on 510 eV, and are extrapolated to no smearing. PBEsol and RPBE have the same structures, scaled to the host's volume in that functional, with no relaxation or search of their own, so a very low barrier can come out negative. They start from r²SCAN's state, or for a foreign guest from V to Ni afresh, with a moment on it.", "search": "The learned potential PET-MAD-S 1.6 tried 24 random vacancies, each with up to three of its nearest like atoms. 24 stayed open at both ends of a hop with a barrier, and each took its easiest such hop. r²SCAN ran 12 of them for the host's own atom, and these are among those that it confirmed. So they aren't a fair sample of all its sites, and probably favour that atom over a guest. A guest starts from that atom's band. The potential also relaxed three bowed paths for it, and r²SCAN ran the lowest that went another way, if that was about as low. Other neighbours' hops, and the vacancy's way back round the guest, weren't tried.", "definitions": "The substitution energy is that of exchanging a host atom for the guest, with both elements as reservoirs. It and the binding count from any lower state to which the host relaxed once its atom was put back (host_settled_by_eV). A vacancy's formation energy is against its own element too. The binding is positive where the guest makes the vacancy cheaper to form. The barrier is the path's top over its start. The activation over the host's own atom is the guest's barrier, less that atom's on the same hop and less the binding. An element's reference is its crystal, relaxed in each functional: body-centred cubic Mo. A rate is (kT/h) exp(−barrier/kT), with that prefactor assumed, for a guest that is already at the start. It ignores the hop back, and so is no rate of diffusion. Neighbours lie within 0.45 Å of the sum of the two covalent radii. Charges and volumes are Bader's, and are null where the program warned of unstable basins at or beside the guest, and for Be, whose charges proved erratic. Moments are Hirshfeld's, and in a host that is otherwise no magnet a small one on the cell alone may be an artefact. atoms_near lists those within 3.6 Å of the guest, by their x, y and z from it in Å. band is at the one k-point, and gives each image's distance of the guest from its start in Å, and its energy in eV. Of the other bands, an unfinished one was usually stopped as too high, so its top is no saddle, and one to no well ends under 0.05 eV below its top. band's_warnings are the program's own codes. estimated_change_at_a_relaxed_volume_eV comes from the pressures and the bulk modulus, and isn't included in any value.", "lab_check": "This sort of host hasn't been checked. In metallic glasses, changes between guests in the main method's mean activation over the host's own atom missed those in measured activation energies of diffusion by 105% of their size.", "known_errors": "Sites differ, and one guest's barriers in one host scatter by a median 60% of their mean. A missed path leaves a barrier too high. Twice as many bowed paths from another seed moved 48 barriers by a mean of 0.000 eV (0.0% of their mean size). Going from the one k-point to the mesh moved 1309 barriers of voids and vacancies by a mean of 0.05 eV (5% of their mean size), and a 3×3×3 mesh then moved 16 voids' barriers by a mean of 0.02 eV (1% of their mean size). VASP's r²SCAN, on the same structures, differed from 23 barriers by a mean of 0.005 eV (0.5% of their mean size). The test of a top's order left 13 voids' barriers unchanged, 12 of them in metallic glasses. Three more, in trial cells of nitrides, gave no comparison, as the repeat found a lower start. No larger cell was tried.", "the_host": {"cells": "3 periodic cells with no surface, chosen from four or five for a low energy and no strong Bragg peak, though so small a cell can be partly ordered or demixed. Learned potentials quenched them from the melt (NEP89, under 1 GPa, at about 40 and 200 K/ps). The learned PET-MAD-S 1.6 annealed each briefly and kept whichever of 470 or more local disturbances, swaps of unlike atoms among them, lowered it, and r²SCAN relaxed it to about zero stress. Such a glass can still settle further, and a deposited film can be more porous, less pure or crystalline.", "atoms_in_a_cell": {"C": 36, "Mo": 72}, "in_r²SCAN_without_spin": {"density_g_cm3": 9.02, "one_cell's_rough_bulk_modulus_GPa": 280, "states_at_the_Fermi_level_per_eV_and_atom": 0.53, "mean_Bader_charges_e": {"C": -1.48, "Mo": 0.74}}}, "over_the_hops": {"on_Mo_sites": {"barrier_eV": {"count": 4, "mean": {"r²SCAN": 0.87, "PBEsol": 0.8, "RPBE": 0.82}, "r²SCAN's_range": [0.32, 1.57], "r²SCAN's_standard_error": 0.26, "methods'_agreement_beyond_0.05_eV": {"on_each_member's_sign": {"agree": 4, "disagree": 0}, "on_each_pair's_order": {"agree": 5, "disagree": 0, "too_close_to_tell": 1}}}}}, "hops": [{"hop": 1, "cell": 1, "between_sites_of": "Mo", "barrier_eV": {"r²SCAN": 0.32, "PBEsol": 0.25, "RPBE": 0.34}, "end_over_start_eV": {"r²SCAN": -0.18, "PBEsol": -0.43, "RPBE": -0.2}, "vacancy's_formation_energy_with_no_guest_eV": {"r²SCAN": 1.56, "PBEsol": 1.97, "RPBE": 1.5}, "log10_of_the_hop's_rate_per_s": {"100 °C": {"r²SCAN": 8.6, "PBEsol": 9.6, "RPBE": 8.3, "spread": 1.3}, "400 °C": {"r²SCAN": 10.8, "PBEsol": 11.3, "RPBE": 10.6, "spread": 0.7}}, "in_r²SCAN": {"at_the_start": {"neighbours": {"C": {"count": 2, "shortest_Å": 2.07, "mean_Å": 2.15}, "Mo": {"count": 9, "shortest_Å": 2.65, "mean_Å": 2.89}}, "charge_e": 0.53, "volume_Å³": 15.9, "moment_μB": 0.0, "atoms_near": "C 0.78 0.99 1.65; C -1.98 -0.97 -0.33; Mo 2.08 -1.64 -0.07; Mo 0.00 1.78 -2.05; Mo 0.55 -1.15 2.46; Mo -0.64 -2.68 0.31; Mo -1.58 -0.48 -2.31; Mo 1.94 2.16 -0.04; Mo 1.85 -0.24 -2.31; Mo -2.39 -0.61 1.69; C -1.50 2.83 -0.96; Mo 2.75 0.33 1.91"}, "at_the_top": {"neighbours": {"C": {"count": 2, "shortest_Å": 2.05, "mean_Å": 2.21}, "Mo": {"count": 8, "shortest_Å": 2.68, "mean_Å": 2.91}}, "charge_e": 0.6, "volume_Å³": 16.4, "moment_μB": 0.0, "atoms_near": "C 1.23 0.61 1.53; C -1.76 -1.51 -0.46; Mo 0.35 1.42 -2.24; C -1.13 2.33 -0.96; Mo -2.10 -0.97 1.60; Mo -1.20 -0.90 -2.38; Mo 0.85 -1.51 2.28; Mo 2.30 1.76 -0.16; Mo -0.32 -2.97 0.11; Mo 2.31 -1.89 -0.19; Mo 2.15 -0.56 -2.41; Mo -2.62 1.47 -1.99"}, "moving_most_across_the_top": "the guest", "at_the_end": {"neighbours": {"C": {"count": 3, "shortest_Å": 2.05, "mean_Å": 2.16}, "Mo": {"count": 12, "shortest_Å": 2.79, "mean_Å": 3.11}}, "charge_e": 0.88, "volume_Å³": 15.3, "moment_μB": 0.0}, "jump_Å": 2.08, "neighbours_left_behind": 6, "other_atoms_that_moved_over_1_Å": [], "band": [[0.0, 0.0], [0.1, 0.03], [0.5, 0.26], [1.1, 0.0], [1.5, 0.19], [2.0, -0.18], [2.1, -0.32]], "moved_with_spin": false, "rise_in_the_cell's_pressure_from_start_to_top_GPa": -0.64, "estimated_change_at_a_relaxed_volume_eV": {"barrier": -0.02}}}, {"hop": 2, "cell": 1, "between_sites_of": "Mo", "barrier_eV": {"r²SCAN": 1.57, "PBEsol": 1.57, "RPBE": 1.57}, "end_over_start_eV": {"r²SCAN": 0.05, "PBEsol": -0.04, "RPBE": 0.06}, "vacancy's_formation_energy_with_no_guest_eV": {"r²SCAN": 2.3, "PBEsol": 2.8, "RPBE": 2.22}, "log10_of_the_hop's_rate_per_s": {"100 °C": {"r²SCAN": -8.3, "PBEsol": -8.3, "RPBE": -8.3, "spread": 0.0}, "400 °C": {"r²SCAN": 1.4, "PBEsol": 1.4, "RPBE": 1.4, "spread": 0.0}}, "in_r²SCAN": {"at_the_start": {"neighbours": {"C": {"count": 4, "shortest_Å": 2.1, "mean_Å": 2.16}, "Mo": {"count": 11, "shortest_Å": 2.82, "mean_Å": 3.02}}, "charge_e": 1.0, "volume_Å³": 13.1, "moment_μB": 0.0, "atoms_near": "C -1.04 -0.21 1.81; C -0.80 1.83 -0.66; C 1.77 -0.45 1.08; C -0.17 -0.67 -2.22; Mo 1.29 2.49 0.25; Mo -0.70 -2.49 -1.13; Mo -1.28 2.09 1.41; Mo -2.09 -0.12 -1.91; Mo -2.86 -0.19 0.66; Mo 2.92 0.35 -0.54; Mo 0.67 0.98 2.78; Mo 1.84 -2.40 -0.09; Mo 0.68 -1.72 2.44; C 0.03 -3.23 0.90; Mo 1.68 -1.33 -2.62; Mo -1.83 -2.43 1.70"}, "at_the_top": {"neighbours": {"C": {"count": 4, "shortest_Å": 2.01, "mean_Å": 2.37}, "Mo": {"count": 11, "shortest_Å": 2.78, "mean_Å": 3.17}}, "charge_e": 0.99, "volume_Å³": 15.5, "moment_μB": 0.0, "atoms_near": "C -1.78 0.88 0.34; C -0.69 -1.63 -1.34; C 2.06 1.45 -0.28; C 1.41 -1.03 2.05; Mo 1.26 1.95 1.52; Mo 2.75 -0.36 0.54; Mo -2.59 -0.88 -0.84; Mo 1.43 -1.98 -1.55; Mo -1.28 1.21 2.41; Mo -0.99 -3.07 0.21; Mo -1.18 3.12 0.10; C -0.62 1.19 -3.13; C -1.22 -0.94 3.08; Mo -0.84 -0.86 -3.25; Mo -2.90 -0.78 1.79; Mo 1.63 -2.95 1.02; Mo -2.33 1.64 -2.08"}, "moving_most_across_the_top": "the guest", "at_the_end": {"neighbours": {"C": {"count": 4, "shortest_Å": 2.08, "mean_Å": 2.18}, "Mo": {"count": 12, "shortest_Å": 2.87, "mean_Å": 3.1}}, "charge_e": 1.09, "volume_Å³": 14.0, "moment_μB": 0.0}, "jump_Å": 2.57, "neighbours_left_behind": 8, "other_atoms_that_moved_over_1_Å": [], "band": [[0.0, 0.0], [0.1, 0.05], [0.1, 0.17], [0.5, 0.6], [0.9, 1.3], [1.3], [1.8, 1.01], [2.3, 0.31], [2.5, 0.05], [2.6, 0.02]], "moved_with_spin": false, "rise_in_the_cell's_pressure_from_start_to_top_GPa": -0.13, "estimated_change_at_a_relaxed_volume_eV": {"barrier": 0.0}}}, {"hop": 3, "cell": 2, "between_sites_of": "Mo", "barrier_eV": {"r²SCAN": 0.85, "PBEsol": 0.68, "RPBE": 0.78}, "end_over_start_eV": {"r²SCAN": -1.32, "PBEsol": -1.49, "RPBE": -1.28}, "vacancy's_formation_energy_with_no_guest_eV": {"r²SCAN": 2.46, "PBEsol": 2.88, "RPBE": 2.36}, "log10_of_the_hop's_rate_per_s": {"100 °C": {"r²SCAN": 1.4, "PBEsol": 3.7, "RPBE": 2.3, "spread": 2.3}, "400 °C": {"r²SCAN": 6.8, "PBEsol": 8.0, "RPBE": 7.3, "spread": 1.2}}, "in_r²SCAN": {"at_the_start": {"neighbours": {"C": {"count": 2, "shortest_Å": 2.18, "mean_Å": 2.23}, "Mo": {"count": 9, "shortest_Å": 2.5, "mean_Å": 2.84}}, "charge_e": 0.48, "volume_Å³": 16.3, "moment_μB": 0.0}, "at_the_top": {"neighbours": {"C": {"count": 2, "shortest_Å": 2.7, "mean_Å": 2.71}, "Mo": {"count": 8, "shortest_Å": 2.51, "mean_Å": 2.87}}, "charge_e": 0.47, "volume_Å³": 17.0, "moment_μB": 0.0, "atoms_near": "Mo 2.33 -0.80 0.46; C 2.17 1.45 0.69; C -2.66 0.28 -0.48; Mo -2.09 1.15 1.31; C -0.34 -2.32 -1.51; Mo 0.12 -2.76 0.52; Mo 2.06 1.14 -1.59; Mo -0.94 -0.88 2.56; Mo -1.76 1.68 -1.70; Mo 1.57 0.58 2.63; Mo 1.50 -1.67 -2.17; C 0.29 2.26 -2.25; C -1.47 -0.05 -2.85; C -0.38 1.25 3.08"}, "moving_most_across_the_top": "the guest", "at_the_end": {"neighbours": {"C": {"count": 3, "shortest_Å": 2.1, "mean_Å": 2.15}, "Mo": {"count": 12, "shortest_Å": 2.78, "mean_Å": 3.07}}, "charge_e": 0.8, "volume_Å³": 15.7, "moment_μB": 0.0}, "jump_Å": 2.77, "neighbours_left_behind": 6, "other_atoms_that_moved_over_1_Å": [], "band": [[0.0, 0.0], [0.1, 0.08], [0.5, 0.32], [1.0, 0.53], [1.6, 0.81], [2.1, -0.11], [2.5, -0.92], [2.7, -1.16], [2.8, -1.27]], "moved_with_spin": false, "rise_in_the_cell's_pressure_from_start_to_top_GPa": -0.98, "estimated_change_at_a_relaxed_volume_eV": {"barrier": -0.03}}}, {"hop": 4, "cell": 3, "between_sites_of": "Mo", "barrier_eV": {"r²SCAN": 0.75, "PBEsol": 0.71, "RPBE": 0.61}, "end_over_start_eV": {"r²SCAN": 0.12, "PBEsol": -0.06, "RPBE": 0.09}, "vacancy's_formation_energy_with_no_guest_eV": {"r²SCAN": 1.33, "PBEsol": 1.71, "RPBE": 1.27}, "log10_of_the_hop's_rate_per_s": {"100 °C": {"r²SCAN": 2.7, "PBEsol": 3.3, "RPBE": 4.7, "spread": 2.0}, "400 °C": {"r²SCAN": 7.5, "PBEsol": 7.9, "RPBE": 8.6, "spread": 1.1}}, "in_r²SCAN": {"at_the_start": {"neighbours": {"C": {"count": 3, "shortest_Å": 2.13, "mean_Å": 2.32}, "Mo": {"count": 10, "shortest_Å": 2.55, "mean_Å": 2.94}}, "charge_e": 0.59, "volume_Å³": 15.0, "moment_μB": 0.0, "atoms_near": "C 1.02 1.86 0.03; C -0.97 0.23 1.97; Mo 1.26 -2.16 0.51; C 1.89 -1.18 -1.37; Mo -0.70 2.08 -1.50; Mo -2.62 0.14 0.54; Mo 2.69 0.38 -0.38; Mo -1.56 -0.36 -2.45; Mo -1.08 -1.80 2.14; Mo -1.72 -2.49 -0.64; Mo -0.97 2.30 1.99; Mo 1.38 0.22 -2.95; Mo 0.53 -2.39 -2.23"}, "at_the_top": {"neighbours": {"C": {"count": 2, "shortest_Å": 2.0, "mean_Å": 2.03}, "Mo": {"count": 8, "shortest_Å": 2.54, "mean_Å": 2.89}}, "charge_e": 0.59, "volume_Å³": 16.4, "moment_μB": 0.0, "atoms_near": "C -1.54 -0.05 1.28; C 0.83 1.59 -1.01; Mo 0.69 -2.37 -0.57; Mo 2.36 0.00 -1.39; Mo -1.42 2.08 1.23; Mo -2.85 -0.15 -0.39; Mo -1.46 -2.16 1.25; Mo -0.97 1.62 -2.30; Mo 2.13 2.14 0.58; Mo -0.51 0.17 3.20; C 1.61 -1.59 -2.41; Mo 3.17 -1.51 0.79"}, "moving_most_across_the_top": "the guest", "at_the_end": {"neighbours": {"C": {"count": 4, "shortest_Å": 2.29, "mean_Å": 2.38}, "Mo": {"count": 10, "shortest_Å": 2.63, "mean_Å": 2.91}}, "charge_e": 0.62, "volume_Å³": 14.4, "moment_μB": 0.0}, "jump_Å": 2.55, "neighbours_left_behind": 7, "other_atoms_that_moved_over_1_Å": [], "band": [[0.0, 0.0], [0.5, 0.46], [1.0, 0.76], [1.5, 0.64], [1.9, 0.41], [2.2, 0.2], [2.5, 0.06]], "moved_with_spin": false, "rise_in_the_cell's_pressure_from_start_to_top_GPa": 0.62, "estimated_change_at_a_relaxed_volume_eV": {"barrier": 0.01}}}], "run_times": ["r²SCAN relaxations and elastic bands in our DFT code, for a hop into a vacancy, 4 runs (107 atoms): 26 to 34 s each on one H200.", "searches for lower electronic states, and single points in r²SCAN, PBEsol and RPBE, in our DFT code, 5 runs (107 to 108 atoms): 27 to 96 s each on one H200.", "r²SCAN relaxation of an element's crystal in our DFT code (1 atoms): 9 s on 8 vCPUs (AMD EPYC).", "PBEsol relaxation of an element's crystal in our DFT code (1 atoms): 7 s on 8 vCPUs (AMD EPYC).", "RPBE relaxation of an element's crystal in our DFT code (1 atoms): 6 s on 8 vCPUs (AMD EPYC).", "searches for lower electronic states, and single points in r²SCAN, PBEsol and RPBE, in our DFT code, 2 runs (108 atoms): 29 to 34 s each on one H100."]}